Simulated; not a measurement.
{"formula": "CaYAl3O7", "space_group": "P2_1", "property": "band gap", "method": {"name": "HSE06, without phonons or spin–orbit coupling, but for the values that name the coupling", "program": "dft"}, "notes": ["Coordinates of k are in the reciprocal axes of the conventional cell."], "caution": "The crystal's structure or ground state is in some doubt; see the notes after the results.", "structure": {"cell": {"a": 5.044, "b": 7.675, "c": 7.693, "beta": 90.68}, "sites": [["Ca", "2a", 0.0224, 0, 0.0817], ["Y", "2a", 0.0063, 0.6798, 0.4053], ["Al", "2a", 0.4621, 0.1967, 0.8902], ["Al", "2a", 0.4545, 0.4851, 0.6027], ["Al", "2a", 0.5007, 0.8398, 0.7414], ["O", "2a", 0.2028, 0.9839, 0.4044], ["O", "2a", 0.1964, 0.6991, 0.1276], ["O", "2a", 0.2769, 0.4216, 0.4126], ["O", "2a", 0.2976, 0.0064, 0.8197], ["O", "2a", 0.3068, 0.3491, 0.7543], ["O", "2a", 0.3019, 0.6874, 0.6325], ["O", "2a", 0.3246, 0.2351, 0.093]], "relaxed_in": "r²SCAN", "starting_structure": "a calculated one from the Materials Project"}, "values": {"band_gap_eV": 5.97, "gap_type": "indirect", "valence_top_at": "zone-boundary point k = (0.5, 0, 0)", "conduction_bottom_at": "Γ", "least_direct_gap_eV": 6.15, "least_direct_gap_at": "Γ", "band_gap_with_spin_orbit_eV": 5.98}, "ground_state": {"method": "r²SCAN", "program": "dft", "energy_above_hull_meV_per_atom": 30, "band_gap_eV": 4.96, "magnetic_order": "none"}, "notes_on_the_results": {"notes": ["The gap with spin–orbit coupling is HSE06's, plus the 0.01 eV that the coupling adds to the gap in r²SCAN on this structure.", "The remaining notes are on the crystal's structure and ground state.", "Learned potentials relaxed some other structures of this formula and put them higher, and DFT didn't calculate them, so one may still be lower."], "on_the_method": {"known_error": "In our tests on crystals other than halides to which it gave 4 to 6 eV, HSE06 missed 14 measured band gaps by 0.4 eV on average, nearly always too narrow, and 28 edges of absorption by as much, either way."}}, "run_times": {"this_property": ["HSE06 single point with band energies (24 atoms, 16 k-points, bands at 1 k-point): 26 s on 16 vCPUs (AMD EPYC).", "r²SCAN+SOC single point with band energies (24 atoms, 45 k-points, with a search for the band edges over many further k-points): 89 s on 16 vCPUs (AMD EPYC).", "Together these used 31 vCPU-minutes.", "Of these, the runs added for a study of the band edges with spin–orbit coupling (methods run: r²SCAN+SOC) used 24 vCPU-minutes.", "A calculation may also rest on runs that weren't added for it."]}}